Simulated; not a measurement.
{"formula": "BeCdSn2As4", "space_group": "I-4", "property": "point defect", "of": {"defect": "O on As's site"}, "method": {"name": "HSE06 supercell at one k-point, with the atoms held where r²SCAN+rVV10 left them after a search in PBEsol, and corrected for its size", "program": "VASP 6.6.1, with our DFT code for the band gap and the permittivities, our DFT code for the step to the valence-band top, and pydefect 0.10.1 for the correction", "known_error": "Twenty donors' levels were 0.13 eV from measured ones on average, but the eight deeper than 0.1 eV were 0.3 off and the worst 1.2. Any check of this hybrid's levels against measurement, here or in the notes, used r²SCAN's step from the supercell's highest filled level to the valence-band top. None was repeated with the hybrid's own step, which is used here. That step is calculated in our DFT code, and is taken to be the same in VASP."}, "notes": ["Charges from +1 to −1 were calculated, in a supercell of 48 atoms whose images lie 10.9 Å apart. There, at one mean-value k-point, away from Γ, VASP relaxed twelve defect structures with PBEsol, and then, with r²SCAN+rVV10, the best at each charge that the defect held. A relaxation stops, often at its first step in the second functional, once it is predicted to gain under 4 meV more in the first or 8 meV in the second, and that gain is counted. One that runs out of steps may have up to 50 meV left. The size correction (after Kumagai and Oba) uses a static permittivity of 13.9 to 14.1 by axis, from our DFT code's perturbation theory with r²SCAN. That functional gives this crystal a direct gap of only 0.51 eV, so the permittivity is a rough one, from a coarse k-mesh that avoids the points of high symmetry.", "Only the nearest neighbours are listed, so longer bonds may be left out.", "The remaining notes are on the crystal's structure and ground state.", "With spin–orbit coupling a gap in r²SCAN+rVV10 is usually too narrow, so it needn't be nearer the real one than the gap without."], "caution": "Some of these results are doubtful; see the notes after them.", "values": {"host_band_gap_eV": 0.83, "stable_charges": [1, 0, -1], "transition_levels": [{"charges": "+1/0", "above_valence_band_eV": 0.11, "below_conduction_band_eV": 0.72}, {"charges": "0/-1", "above_valence_band_eV": 0.25, "below_conduction_band_eV": 0.58}]}, "structure": {"cell": {"a": 5.817, "c": 11.733}, "sites": [["Be", "2a", 0, 0, 0], ["Cd", "2c", 0, 0.5, 0.25], ["Sn", "2b", 0, 0, 0.5], ["Sn", "2d", 0, 0.5, 0.75], ["As", "8g", 0.2238, 0.2248, 0.8854]], "relaxed_in": "r²SCAN+rVV10", "starting_structure": "a calculated one from the Open Quantum Materials Database"}, "ground_state": {"method": "r²SCAN+rVV10", "program": "our DFT code", "energy_above_hull_meV_per_atom": 22, "magnetic_order": "none"}, "notes_on_the_results": {"notes": ["VASP then ran HSE06 on four of the defect's structures and on the perfect cell, with the atoms held. Those are the states that were stable in r²SCAN or might become so, and the hybrid hasn't tested any other charge. The valence-band top is the perfect cell's highest level, moved by HSE06's own step from its k-point to the true top, and the gap of 0.8 eV is HSE06's by our DFT code. These values leave out spin–orbit coupling, which narrows the ground state's gap by 0.10 eV. The step from the perfect cell's highest filled level to the valence-band top is 0.46 eV, by two HSE06 runs in our DFT code on r²SCAN+rVV10's structures: the perfect supercell at its one k-point, and the crystal's own cell on a k-mesh. Having only one k-point shifts that level, usually downwards through the exact exchange, and counting the step from it cancels that error.", "As the Fermi level rises through the gap, the defect's charge goes from +1 to 0, then −1. (+1/0) lies 0.11 eV above the valence-band top and 0.72 eV below the conduction-band bottom. (0/−1) lies 0.25 eV above the valence-band top and 0.58 eV below the conduction-band bottom.", "Counting from the valence-band top, the study from r²SCAN+rVV10's energies, in the same gap, has (+1/0) at 0.00 eV; (0/−1) at 0.20 eV.", "At a charge of +1, it has 1 Be at 1.56 Å, 1 Sn at 2.09 Å and 1 Cd at 2.41 Å, where As had 1 Be at 2.28 Å, 2 Sn at 2.60 to 2.64 Å and 1 Cd at 2.61 Å (of which 1 Sn is now 3.50 Å away), and lies 0.5 Å off the site. At a charge of 0, with one unpaired electron and 41% of the atoms' spin on one Sn, it has 1 Be at 1.56 Å, 1 Sn at 2.09 Å and 1 Cd at 2.39 Å, where As had 1 Be at 2.28 Å, 2 Sn at 2.60 to 2.64 Å and 1 Cd at 2.61 Å (of which 1 Sn is now 3.22 Å away), and lies 0.6 Å off the site. At a charge of −1, it has 1 Be at 1.55 Å, 1 Sn at 2.08 Å and 1 Cd at 2.36 Å, where As had 1 Be at 2.28 Å, 2 Sn at 2.60 to 2.64 Å and 1 Cd at 2.61 Å (of which 1 Sn is now 3.24 Å away), and lies 0.9 Å off the site.", "The charge 0 is stable by only 0.07 eV, which is within this method's error, so it may not be stable at all. The level (+1/0) lies so near the valence-band top that the charge +1 may not be stable.", "The remaining notes are on the crystal's structure and ground state.", "In r²SCAN+rVV10, a gap as narrow as this crystal's is often half the real one, or less."]}, "run_times": {"this_property": ["Our DFT code, r²SCAN single point, 2 runs (8 atoms): 9 s (4×4×4 k-mesh) and 15 s (200 k-points) on 4 vCPUs (AMD EPYC).", "Our DFT code, r²SCAN single point with band energies, 2 runs (8 atoms, 128 k-points): 10 s (bands at 3 k-points) and 24 s (bands at 97 k-points) on 4 vCPUs (AMD EPYC).", "Our DFT code, HSE06 single point with band energies (8 atoms, 75 k-points, bands at 1 k-point): 44 s on 16 vCPUs (AMD EPYC).", "Our DFT code, r²SCAN single point with band energies (8 atoms, 5×5×5 k-mesh, bands at 4 k-points): 15 s on 4 vCPUs (AMD EPYC).", "Our DFT code, r²SCAN DFPT permittivity and Born charges with their ground state (8 atoms, 4×4×4 k-mesh): 3.2 min on 16 vCPUs (AMD EPYC).", "Our DFT code, r²SCAN DFPT Γ-point phonons with their ground state (8 atoms, 4×4×4 k-mesh): 11 min on 16 vCPUs (AMD EPYC).", "pydefect, finite-size charge corrections, 15 runs: 2 to 4 s each on 4 vCPUs (AMD EPYC), summing to 34 s.", "Our DFT code, HSE06 single point of the perfect supercell for the step to the valence-band top (48 atoms, 1 k-point): 27 s on 16 vCPUs (Intel Xeon).", "Our DFT code, HSE06 single point with band edges for the step to the valence-band top (8 atoms, 125 k-points): 41 s on 16 vCPUs (Intel Xeon).", "Its runs, timed or not, include those on the perfect crystal, and the semilocal search for the defect's structures."]}}